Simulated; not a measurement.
{"material": "AlN with Zr on 6.25% of the cation sites and compensating vacancies on 2.08% of the cation sites, as a (0001) film at -2% biaxial strain", "wanted": "its permittivity, stiffness and piezoelectric constants", "series": ["AlN with 3 X on cation sites and 1 cation vacancy, in a cell of 48 formula units, as a film at -2% strain: the element X changes", "AlN with 3 Zr on cation sites and 1 cation vacancy, in a cell of 48 formula units, as a film: the strain changes"], "method": "Plane-wave PAW DFT in our DFT code, at 0 K, in a neutral periodic cell of 48 formula units, Al44Zr3N48, with a smooth cutoff centred at 570 eV (510 in HSE06). Structures were searched with the learned potential PET-MAD, and relaxed on the forces of r²SCAN+rVV10. The cations are in one fixed quasi-random arrangement. Vacancies and guest anions are on the lowest sites that a search of the stress-free phase found. The film is a bulk cell with no surfaces, whose plane is held at this strain from the same composition's stress-free wurtzite phase (positive is tensile). Its height is free. Values in r²SCAN, PBEsol and LDA are each relaxed again in that functional, on its own lattice. Gaps are between the last filled and the first empty level on four k-points that include Γ, after a search for lower electronic states, and HSE06's are on the r²SCAN+rVV10 structures. Optical permittivities and Born charges are by perturbation theory, on k-points that our DFT code refines. The ions' harmonic response, the stiffness and the Berry phases are by finite differences on the k-point (¼, ¼, ¼).", "definitions": "Permittivities are relative and at fixed strain, stiffnesses are at fixed field, and piezoelectric constants are the proper ones. All are those of one domain, with no part from moving walls, hopping defects or a change of phase. Axis 3 is c, from a cation to the anion that it bonds along c, and the tensors are averaged about it. d33f = e33/C33 and e31f = e31 − e33·C13/C33 are a clamped film's, kt² = e33²/(e33² + ε₀·ε33·C33), and the sound speed is the longitudinal one at open circuit. Stiffnesses are the slopes of the stress in the strained state, and C13 is that of σ3. The effective polar frequency is that at which one vibration with all the Born charges' strength would give the ions' part of the permittivity. The shifts are means along axis 3, for a field or a strain along it, and linearity is tested only there. Coordinations are Hoppe's effective ones.", "known_errors": ["Mean errors of r²SCAN+rVV10 against measurements at room temperature, with marks that were set beforehand: undoped wurtzites' stiffness, 5% on 15 values (mark 10%); undoped wurtzites' piezoelectric constants, 17% on 6 values (mark 20%); undoped wurtzites' static permittivity, 8% on 5 values (mark 15%); AlScN's stiffness, 5% on 14 values (mark 10%) and 8% on 6 changes with doping (mark 50%); AlScN's piezoelectric constants e, 10% on 11 values (mark 20%) and 22% on 2 changes with doping (mark 50%); AlScN's piezoelectric constants d, 13% on 7 values (mark 30%); d33 in wurtzite alloys other than AlScN, 57% on 4 values (mark 30%), which misses; their gain in d33, 37% on 6 changes with doping (mark 50%); AlN alloys' coupling, 36% on 7 values (mark 30%) and 65% on 2 changes with doping (mark 50%), which misses; AlN alloys' sound speed, 6% on 5 values (mark 7%) and 20% on 3 changes with doping (mark 50%); AlN alloys' static permittivity, 19% on 8 values (mark 20%); wurtzites' optical permittivity, 12% on 11 values (mark 10%) and 37% on 5 changes with doping (mark 50%), which misses.", "For AlN and its alloys alone, the sizes were off by these amounts: static permittivity −35 to +15% (9 values); constants e −13 to +24% (14 values); constants d −22 to +28% (9 values); coupling −4 to +94% (7 values); stiffness −16 to +14% (19 values); optical permittivity −6 to −3% (3 values).", "Most alloys' measured values are films' or resonators', and laboratories differ by up to about half, so that error may not all be the method's. Strained films, GaN's piezoelectric constants and hosts other than AlN, GaN and ZnO weren't checked against measurements.", "Against denser k-meshes, in three alloys, the semilocal permittivities, stiffnesses and e33 moved by 0.2% at most, and the shears' e by under 2%.", "In 8 polar cells VASP, along our DFT code's patterns of shifts, differed on average by 12.6% in the ions' part of ε33, 1.2% in e33 and 0.3% in C33.", "In 12 nitride alloys, the standard deviation between two or three quasi-random arrangements was 0 to 8% in e33, 1 to 12% in d33f and 0 to 5% in ε33."], "phases": {"wurtzite": {"static_permittivity_33": {"r²SCAN+rVV10": 11.54, "r²SCAN": 11.47, "PBEsol": 12.46, "LDA": 12.28}, "static_permittivity_11": {"r²SCAN+rVV10": 8.12, "r²SCAN": 8.13, "PBEsol": 8.65, "LDA": 8.48}, "optical_permittivity_33": {"r²SCAN+rVV10": 4.67, "r²SCAN": 4.65, "PBEsol": 5.09, "LDA": 5.0}, "optical_permittivity_11": {"r²SCAN+rVV10": 4.42, "r²SCAN": 4.4, "PBEsol": 4.8, "LDA": 4.72}, "e33_C_per_m2": {"r²SCAN+rVV10": 2.02, "r²SCAN": 1.99, "PBEsol": 2.17, "LDA": 2.18}, "e31_C_per_m2": {"r²SCAN+rVV10": -0.79, "r²SCAN": -0.78, "PBEsol": -0.81, "LDA": -0.83}, "e15_C_per_m2": {"r²SCAN+rVV10": -0.44, "r²SCAN": -0.42, "PBEsol": -0.46, "LDA": -0.48}, "d33f_pm_per_V": {"r²SCAN+rVV10": 5.71, "r²SCAN": 5.68, "PBEsol": 6.74, "LDA": 6.37}, "e31f_C_per_m2": {"r²SCAN+rVV10": -1.46, "r²SCAN": -1.43, "PBEsol": -1.59, "LDA": -1.61}, "thickness_coupling_kt2_percent": {"r²SCAN+rVV10": 10.1, "r²SCAN": 10.0, "PBEsol": 11.7, "LDA": 11.3}, "C33_GPa": {"r²SCAN+rVV10": 354, "r²SCAN": 350, "PBEsol": 321, "LDA": 342}, "C11_GPa": {"r²SCAN+rVV10": 400, "r²SCAN": 399, "PBEsol": 370, "LDA": 387}, "C12_GPa": {"r²SCAN+rVV10": 170, "r²SCAN": 167, "PBEsol": 163, "LDA": 172}, "C13_GPa": {"r²SCAN+rVV10": 118, "r²SCAN": 116, "PBEsol": 116, "LDA": 122}, "C44_GPa": {"r²SCAN+rVV10": 103, "r²SCAN": 104, "PBEsol": 94, "LDA": 97}, "sound_speed_along_c_km_per_s": {"r²SCAN+rVV10": 10.51, "r²SCAN": 10.47, "PBEsol": 10.15, "LDA": 10.33}, "gap_eV": {"r²SCAN+rVV10": 2.84, "r²SCAN": 2.86, "PBEsol": 2.4, "LDA": 2.38, "HSE06": 3.69}, "lattice_constants_A": {"r²SCAN+rVV10": [3.086, 5.025], "r²SCAN": [3.089, 5.033], "PBEsol": [3.095, 5.034], "LDA": [3.071, 4.993]}, "what_explains_them_in_r²SCAN+rVV10": {"c_over_a": 1.628, "mean_u": 0.3808, "least_and_most_buckling_of_a_column_A": [0.42, 0.66], "volume_per_cation_site_A3": 20.72, "density_g_per_cm3": 3.561, "by_element": {"Al": {"coordination": 4.0, "bond_A": 1.874, "bader_charge_e": 2.5, "born_charge_11_33_e": [2.56, 2.71], "shift_against_N_pm_per_MV_per_cm": 0.22, "shift_against_N_pm_per_percent_of_strain": 0.87}, "Zr": {"coordination": 3.9, "bond_A": 2.034, "bader_charge_e": 2.29, "born_charge_11_33_e": [3.75, 4.18], "shift_against_N_pm_per_MV_per_cm": 0.9, "shift_against_N_pm_per_percent_of_strain": 4.33}, "N": {"coordination": 3.9, "bond_A": 1.88, "bader_charge_e": -2.44, "born_charge_11_33_e": [-2.58, -2.74]}}, "mean_stress_in_the_plane_GPa": -9.3, "vacancies'_and_guest_anions'_sites": [{"what": "cation vacancy", "bonded_sites": ["N", "N", "N", "N"], "nearest_dopant_A": 3.1}], "effective_polar_frequency_11_33_per_cm": [678, 528], "ions'_part_of_the_permittivity_33": {"linear": 6.87, "between fields of ±1 MV/cm": 6.87}, "with_the_ions_clamped": {"e33_C_per_m2": -0.53, "C33_GPa": 483}, "ions'_part_of_e33_C_per_m2": {"linear": 2.55, "between strains of ±0.5%": 2.54}}}}, "changes": {"from": "AlN with Zr on 6.25% of the cation sites and compensating vacancies on 2.08% of the cation sites, as a (0001) film at 0% biaxial strain", "the wurtzite phase's static permittivity along c": {"r²SCAN+rVV10": -0.13, "r²SCAN": -0.24, "PBEsol": -0.12, "LDA": 0.03, "methods_agree_on_the_sign": "too close to tell"}, "the wurtzite phase's e33, in C/m²": {"r²SCAN+rVV10": -0.07, "r²SCAN": -0.07, "PBEsol": -0.03, "LDA": -0.06, "methods_agree_on_the_sign": "yes"}, "the wurtzite phase's d33 with its plane clamped, in pm/V": {"r²SCAN+rVV10": -0.82, "r²SCAN": -0.79, "PBEsol": -0.84, "LDA": -1.0, "methods_agree_on_the_sign": "yes"}, "the wurtzite phase's thickness coupling kt², in %": {"r²SCAN+rVV10": -1.6, "r²SCAN": -1.4, "PBEsol": -1.3, "LDA": -1.9, "methods_agree_on_the_sign": "yes"}, "the wurtzite phase's C33, in GPa": {"r²SCAN+rVV10": 35, "r²SCAN": 32, "PBEsol": 31, "LDA": 37, "methods_agree_on_the_sign": "yes"}}, "r²SCAN+rVV10_structure_of_the_wurtzite_phase": {"cell_A": [[9.258, 0.0, 0.0], [0.0, 10.69, 0.0], [0.0, 0.0, 10.05]], "fractional_positions": {"Al": "0.0004 0.0034 0.0013; 0.1637 0.2543 0.0005; 0.0014 0.1666 0.2504; 0.1639 0.4183 0.2494; 0.9954 0.0004 0.5014; 0.1630 0.2565 0.5027; 0.9992 0.1691 0.7529; 0.1627 0.4194 0.7561; 0.9919 0.4995 0.9983; 0.1655 0.7475 0.0005; 0.0038 0.6648 0.2507; 0.1617 0.9130 0.2445; 0.9990 0.4990 0.5010; 0.1623 0.7450 0.5015; 0.0003 0.6660 0.7490; 0.1616 0.9157 0.7576; 0.3306 0.0010 0.0039; 0.5007 0.2500 0.0049; 0.3291 0.1700 0.2457; 0.4953 0.4095 0.2541; 0.5034 0.2504 0.4989; 0.3303 0.1660 0.7597; 0.3326 0.5010 0.0047; 0.4944 0.7537 0.9925; 0.3284 0.6666 0.2520; 0.5008 0.9174 0.2450; 0.3300 0.5018 0.4985; 0.5060 0.7439 0.5020; 0.3299 0.6710 0.7502; 0.5032 0.9152 0.7557; 0.6681 0.0003 0.9995; 0.8327 0.2541 0.9982; 0.6680 0.1652 0.2490; 0.8374 0.4078 0.2501; 0.6724 0.9989 0.5005; 0.8341 0.2484 0.5012; 0.6701 0.1617 0.7525; 0.8400 0.4178 0.7539; 0.8402 0.7558 0.9923; 0.8371 0.9195 0.2497; 0.6738 0.5014 0.4902; 0.8329 0.7494 0.5007; 0.6736 0.6701 0.7633; 0.8359 0.9180 0.7502", "Zr": "0.3320 0.9994 0.4973; 0.5064 0.4187 0.7528; 0.6678 0.6573 0.2129", "N": "0.0016 0.0024 0.1895; 0.1643 0.2526 0.1895; 0.0025 0.1657 0.4407; 0.1653 0.4191 0.4381; 0.0019 0.0024 0.6893; 0.1681 0.2518 0.6920; 0.0017 0.1661 0.9398; 0.1656 0.4207 0.9434; 0.9974 0.5004 0.1897; 0.1663 0.7476 0.1889; 0.9980 0.6645 0.4394; 0.1526 0.9088 0.4338; 0.0032 0.5015 0.6871; 0.1651 0.7537 0.6887; 0.0018 0.6672 0.9361; 0.1655 0.9154 0.9450; 0.3301 0.0008 0.1977; 0.4986 0.2443 0.1931; 0.3310 0.1799 0.4349; 0.4987 0.4170 0.4493; 0.3313 0.9979 0.7021; 0.4993 0.2339 0.6860; 0.3302 0.1660 0.9462; 0.4830 0.4088 0.9450; 0.3330 0.5005 0.1951; 0.4803 0.7566 0.1817; 0.3335 0.6693 0.4409; 0.5127 0.9095 0.4346; 0.3216 0.5075 0.6858; 0.5016 0.7493 0.6920; 0.3309 0.6668 0.9372; 0.4969 0.9222 0.9419; 0.6680 0.9978 0.1886; 0.8354 0.2437 0.1890; 0.6670 0.1643 0.4387; 0.8388 0.4116 0.4402; 0.6674 0.9969 0.6888; 0.8317 0.2485 0.6882; 0.6655 0.1660 0.9402; 0.8462 0.4089 0.9321; 0.6658 0.4776 0.2145; 0.8538 0.7588 0.1821; 0.6697 0.6682 0.4344; 0.8345 0.9161 0.4387; 0.6855 0.5115 0.6817; 0.8362 0.7532 0.6901; 0.6675 0.6851 0.9497; 0.8368 0.9230 0.9371"}}, "run_times": ["one phase's search with PET-MAD, and its r²SCAN+rVV10 relaxations in our DFT code, 2 runs (95 atoms): 582 to 1,042 s each on 4 vCPUs (AMD EPYC).", "one phase's r²SCAN+rVV10 relaxations in our DFT code as a clamped film, with starts and steps from PET-MAD (95 atoms): 196 s on 8 vCPUs (Intel Xeon).", "r²SCAN+rVV10 relaxations and responses to fields and strains, for 1 phase, in our DFT code (95 atoms): 824 s on 16 vCPUs (Intel Xeon).", "the phases relaxed again in r²SCAN, in our DFT code, with steps from PET-MAD (95 atoms): 193 s on 8 vCPUs (Intel Xeon).", "r²SCAN relaxations and responses to fields and strains, for 1 phase, in our DFT code (95 atoms): 560 s on 16 vCPUs (Intel Xeon).", "the phases relaxed again in PBEsol, in our DFT code, with steps from PET-MAD (95 atoms): 140 s on 8 vCPUs (Intel Xeon).", "PBEsol relaxations and responses to fields and strains, for 1 phase, in our DFT code (95 atoms): 298 s on 16 vCPUs (AMD EPYC).", "the phases relaxed again in LDA, in our DFT code, with steps from PET-MAD (95 atoms): 205 s on 8 vCPUs (Intel Xeon).", "LDA relaxations and responses to fields and strains, for 1 phase, in our DFT code (95 atoms): 354 s on 16 vCPUs (AMD EPYC).", "HSE06 single points in our DFT code, with a search for lower electronic states (95 atoms): 119 s on 16 vCPUs (Intel Xeon)."]}